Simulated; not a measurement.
{"formula": "CsPCl6", "space_group": "R-3m", "property": "electric field gradients and quadrupole couplings", "method": {"name": "r²SCAN+rVV10", "program": "dft", "known_error": "In our tests on 74 crystals, 83 quadrupole couplings of various elements lay typically 10% from the measured ones, and within 25% four times in five, though small ones can be far off."}, "notes": ["The gradients are for atoms at rest. Vzz is the tensor's principal value of largest size. A coupling is the size of eQVzz/h, for the isotope's tabulated quadrupole moment Q (Stone, IAEA, INDC(NDS)-0833, 2021).", "The remaining notes are on the crystal's structure and ground state.", "The gap of a halide in r²SCAN+rVV10 is typically 25 to 35% too narrow, by our tests."], "values": {"sites": {"Cs": {"Vzz_1e21_V_per_m2": 2.99, "asymmetry": 0.0, "isotope": "133Cs", "quadrupole_coupling_size_MHz": 0.248, "highest_NQR_line_MHz": 0.053}, "P": {"Vzz_1e21_V_per_m2": -0.02, "asymmetry": 0.0}, "Cl": {"Vzz_1e21_V_per_m2": 30.3, "asymmetry": 0.05, "Vzz_axis": "towards a neighbouring P", "isotope": "35Cl", "quadrupole_coupling_size_MHz": 59.9, "highest_NQR_line_MHz": 30.0}}}, "structure": {"cell": {"a": 6.624, "c": 17.648}, "sites": [["Cs", "3a", 0, 0, 0], ["P", "3b", 0, 0, 0.5], ["Cl", "18h", 0.1538, 0.8462, 0.4297]], "relaxed_in": "r²SCAN+rVV10", "starting_structure": "a calculated one, made by putting other elements into a structure from the Materials Project or the Crystallography Open Database and relaxing it with the learned potential PET-OMat"}, "ground_state": {"method": "r²SCAN+rVV10", "program": "dft", "energy_above_hull_meV_per_atom": 20, "magnetic_order": "none"}, "notes_on_the_results": {"notes": ["Among the atoms of Cl, Vzz lies along 3 different directions.", "By Löwdin's projections, Cl's p orbital along the axis of Vzz holds 1.42 electrons, and the two across it 1.93 each on average. These counts move charge from anions to cations, so they compare only between sites with like neighbours, and to about 0.03 electron. In our tests such counts followed large changes of a gradient, but not always those of about 10%.", "The remaining notes are on the crystal's structure and ground state.", "The crystal lies 20 meV per atom above another structure of this formula, one from OQMD in space group Pa-3."]}, "run_times": {"this_property": ["r²SCAN+rVV10 single point with electric field gradients (8 atoms, 6×6×6 k-mesh): 19 s on 4 vCPUs (Intel Xeon).", "r²SCAN+rVV10 single point (8 atoms, 6×6×6 k-mesh): 23 s on 4 vCPUs (Intel Xeon).", "Together these used 2.8 vCPU-minutes."]}}